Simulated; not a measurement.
{"formula": "ZnSiN2", "space_group": "Pna2_1", "property": "point defect", "of": {"defect": "Zn vacancy"}, "method": {"name": "r²SCAN supercell at one k-point, searched from several starting structures in PBEsol, corrected for its size, and set against HSE06's band edges, with the energies of the states that are stable or nearly so from a larger supercell of 160 atoms", "program": "VASP 6.6.1, with our DFT code for the band edges and the permittivity, and pydefect 0.10.1 for the correction", "known_error": "This sort of defect wasn't checked systematically, but donors' levels deeper than 0.1 eV were 0.4 eV from measured ones on average, and anion vacancies' 0.6 eV, and localised holes were up to 0.8 eV too deep; formation energies were 0.5 eV off for Schottky and Frenkel pairs, nearly all in halides, and a like calculation of neutral oxygen vacancies was 0.8 eV off; those tests had no larger supercell."}, "notes": ["Charges from +4 to −2 were calculated, in a supercell of 64 atoms whose images lie 9.6 Å apart. There, at one mean-value k-point, away from Γ, VASP relaxed 48 defect structures with PBEsol, and then, with r²SCAN, the best at each charge that the defect held. A relaxation stops, often at its first step in the second functional, once it is predicted to gain under 4 meV more in the first or 8 meV in the second, and that gain is counted. One that runs out of steps may have up to 50 meV left. The size correction (after Kumagai and Oba) uses a static permittivity of 9.0 to 9.8 by axis.", "At a charge of 0 or above, the vacancy's holes can bond the anions around it in many ways. So further starting structures brought those anions together, or moved one towards the empty site. The most promising new structures, if any, were also relaxed in r²SCAN, and count where it finds them clearly lower. A still lower one isn't ruled out.", "Each charge's spin was chosen at a k-point that splits degenerate levels, and in PBEsol unless another came close there, so a higher one may be the true one. Only the nearest neighbours are listed, so longer bonds may be left out. HSE06 often makes so wide a gap too narrow, by a few tenths of an eV or, in the widest, by over 2 eV, so levels may lie further from one edge or both than is given, and one just inside the true gap may be missed. The edges' error also passes into the formation energies of charged states, and of those with a shallow or localised carrier.", "The remaining notes are on the crystal's structure and ground state.", "The gap in r²SCAN is typically 20 to 30% too narrow, by our tests."], "structure": {"cell": {"a": 5.235, "b": 6.254, "c": 5.022}, "sites": [["Zn", "4a", 0.0836, 0.1245, 0], ["Si", "4a", 0.0727, 0.6251, 0.001], ["N", "4a", 0.0555, 0.5988, 0.3469], ["N", "4a", 0.1077, 0.1519, 0.4055]], "relaxed_in": "r²SCAN", "starting_structure": "a calculated one from the Materials Project"}, "values": {"host_band_gap_eV": 4.85, "stable_charges": [0, -1, -2], "further_charges_may_be_stable": true, "transition_levels": [{"charges": "0/-1", "above_valence_band_eV": null, "below_conduction_band_eV": null}, {"charges": "-1/-2", "above_valence_band_eV": 1.79, "below_conduction_band_eV": 3.07, "kind": "hole localised at the defect"}], "formation_energy_with_fermi_level_at_valence_band_top_eV": {"0": null, "-1": 6.24, "-2": 8.02}, "formation_energy_with_fermi_level_in_mid_gap_eV": 3.17, "growth_for_these_energies": {"favours_the_defect": "most", "chemical_potentials_from_elements_at_0_K_eV": {"Zn": -0.19}, "in_equilibrium_with": ["N₂ gas at 1000 K and 1 bar", "solid Si₃N₄ from the Materials Project"]}, "opposite_growth": {"chemical_potentials_from_elements_at_0_K_eV": {"Zn": 0.0}, "in_equilibrium_with": ["elemental Zn"], "adds_to_formation_energy_eV": 0.19}, "unpaired_electrons": {"0": 2, "-1": 1, "-2": 0}, "capture_of_a_carrier": {"charge_before": -1, "captures": "electron", "zero_phonon_line_eV": 3.07, "relaxation_energy_eV": 0.68, "mean_phonon_energy_meV": 84, "huang_rhys_factor": 8.0, "classical_barrier_to_nonradiative_capture_eV": 2.12, "emission_peak_if_radiative_eV": 2.39, "emission_width_at_300_K_eV": 0.58}}, "ground_state": {"method": "r²SCAN", "program": "our DFT code", "energy_above_hull_meV_per_atom": 0, "magnetic_order": "none"}, "notes_on_the_results": {"notes": ["Aligned by the mean electrostatic potential, HSE06's valence-band top lies 0.70 eV below r²SCAN's, and its conduction-band bottom 0.24 eV above r²SCAN's, whose gap is 3.91 eV with the supercell's settings. Unless it is said below, a deep level stays put while those edges move, so its depth changes by that edge's shift.", "With r²SCAN, VASP also relaxed the states that are stable or nearly so in a larger supercell, of 160 atoms whose images lie 12.5 Å apart, and corrected them likewise. That changed their energies by +0.11 eV at +4, −0.02 eV at +1, −0.01 eV at 0, +0.02 eV at −1, 0.00 eV at −1 with the hole trapped and 0.00 eV at −2. The results include those changes, while the structures, the relaxation that follows a capture and any other state's energy are the first cell's. Counting from the valence-band top, the first cell alone gave (+1/0) at 0.90 eV; (0/−1) unsettled at 1.24 eV; (−1/−2) at 1.78 eV. Not all of that is settled.", "The level (0/−1) isn't settled, since if the localised hole comes out too deep, it comes out too near the valence band. The crossing (0/−2) doesn't depend on that, and lies 1.52 eV above the valence-band top. At the level (−1/−2) the hole is localised on a single N (one with 2 Si and 1 Zn neighbours). Its energy is taken from the orbital that it empties, in the distorted cell with that orbital filled, since r²SCAN would spread it out, and moves with the valence-band top from r²SCAN to HSE06. It isn't clear whether one of its orbitals shifts with a band edge from r²SCAN to HSE06, which leaves its donor level unsettled.", "At a charge of −2, its 4 nearest N (at first 2.04 Å away) move about 0.1 Å outwards. At a charge of 0, with two unpaired electrons and 65% of the atoms' spin on three N, its 4 nearest N (at first 2.04 Å away) move about 0.15 Å outwards. At a charge of +1, with three unpaired electrons and 69% of the atoms' spin on four N, its 4 nearest N (at first 2.04 Å away) move about 0.15 Å outwards. At a charge of −1 the defect has the localised hole. 64% of its orbital is on one N, with 9% on another N nearby. The first N's 2 bonds to Si, of 1.68 Å, lengthen by 0.07 Å, and its bond to Zn, of 1.97 Å, lengthens by 0.04 Å.", "At a charge of +4 it or the atoms near it can rearrange, but the best such structure that was found misses being stable by 0.25 eV where it comes nearest: one N atom nearby moves 2.3 Å, into the empty site, and then has 2 N at 1.37 Å.", "At a charge of −1 the defect can capture an electron from the conduction-band bottom, which frees 3.07 eV. The atoms then move, by 1.1 amu^½ Å in mass-weighted distance, and give 0.68 eV to phonons, so the emission peaks at 2.39 eV. Of that relaxation, 0.21 eV is the correction for the cell's size, mostly for the ions' polarisation beyond it. The motion and its forces are only those within the cell. By the forces that set off that motion, the phonons' mean energy is 84 meV, and so the Huang–Rhys factor is 8.0. That makes the band 0.56 eV wide at half its height in the cold, and 0.58 eV at 300 K. The two states' parabolas cross 2.1 eV up, which is the classical barrier to capture without light. Any error in HSE06's gap passes into these energies. Stiff modes rule the phonons' mean energy, so the Huang–Rhys factor is a lower bound. In our tests in GaN, this method's emission peaks were 0.15 to 0.9 eV too low.", "The energy at a charge of +1 turns on whether one of its orbitals shifts with a band edge from r²SCAN to HSE06, so neither that nor its levels are settled. With the Fermi level at the valence-band top, Si on Zn's site and a distant vacancy of Si together cost 3.8 eV less, so there this vacancy may turn into such a pair. Whether a charge more positive than 0 is stable isn't known, since that turns on an energy that this method can't give.", "These numbers aren't settled, and are only for information. With the Fermi level at the valence-band top, the formation energy came out at 4.32 eV at a charge of +4, 4.75 eV at +3, 5.25 eV at +2, 4.08 eV at +1 and 4.98 eV at 0. Counted from the valence-band top, the runs put the level (+1/0) at 0.91 eV and the level (0/−1) at 1.25 eV.", "N₂ is taken as no richer than at 1000 K and 1 bar, and all else is at 0 K. With the Fermi level less than 0.84 eV below the conduction-band bottom its energy is below zero, so it would form until it had pushed the Fermi level back."]}, "run_times": {"this_property": ["Our DFT code, r²SCAN single point (16 atoms, 72 k-points): 8 s on 4 vCPUs (Intel Xeon 6975P-C).", "Our DFT code, HSE06 single point with band energies (16 atoms, 36 k-points, bands at 8 k-points): 66 s on 16 vCPUs (AMD EPYC).", "Our DFT code, r²SCAN single point with band energies (16 atoms, 108 k-points, bands at 4 k-points): 10 s on 4 vCPUs (AMD EPYC).", "Our DFT code, r²SCAN DFPT Γ-point phonons, permittivity and Born charges with their ground state (16 atoms, 72 k-points, further k-points of its own for the field's response): 4 s on one H100 GPU.", "pydefect, finite-size charge corrections, 56 runs: 2 to 4 s each on 4 vCPUs, summing to 2.1 min.", "Its runs, timed or not, include those on the perfect crystal, and any on an element, but not those behind its hull of competing phases."]}}